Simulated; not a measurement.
{"material": "amorphous Al₀.₈Si₀.₂O₀.₃₆N₀.₈₃ on InAlAs₂", "family": "amorphous insulators on silicon, germanium and other cubic channels", "design": {"channel": "InAlAs2", "host": "Al", "guest": "Si", "share": 0.2, "nitrogen": 0.7}, "what": "one periodic stack of amorphous Al₀.₈Si₀.₂O₀.₃₆N₀.₈₃ and InAlAs₂(001), with two interfaces", "formula": "Al93In24As40N77O34Si17", "method": "A stack is periodic, with two abrupt interfaces on InAlAs₂(001), and has no native oxide, interlayer, hydrogen or fixed charge. Both of the channel's faces end in Al and In. The insulator has just enough extra anions to take the electrons of the faces' cut bonds. The channel is an unstrained, ordered cell of eight atoms, and not a random alloy. The insulator was melted and quenched between the faces by the learned potential PET-MAD, with every mass set to 25 u, under restraints that keep the channel whole, its back bonds free of anions, the anions apart and the film unpolarised. Then r²SCAN relaxed it for up to about eight steps at one k-point, with the channel's inner planes held, and lined up the two sides by the potentials at their atoms. The insulator's edges are medians over 6 cells of the glass alone, which PET-MAD quenched and r²SCAN relaxed. They are from PBE0 with 1/ε∞ of exact exchange, in one snapshot of PET-MAD's zero-point and 300 K vibrations. The channel's edges are HSE06's at r²SCAN's lattice, with the valence edge raised as spin–orbit coupling raises r²SCAN's. The code is our DFT code, but for the channel's lattice and spin–orbit shift and the glass's ε∞, which are VASP's.", "check_against_measurements": {"summary": "This method failed its check, against internal photoemission from one group on 12 channels and photoemission from seven groups on silicon. Between channels, a change in the insulator's conduction edge over the channel's valence edge was 0.68 eV off (root mean square), where 0.5 was allowed and predicting no change gives 0.70. A change of insulator was 0.69 eV off for electrons, against 0.64, and 0.87 for holes, against 0.92. Without silica, both were about twice as far off as predicting no change. Against internal photoemission, the conduction edges of insulators other than silica lay 0.5 eV too low on silicon, on average, and 0.5 eV too high on germanium. Barriers for holes were 0.7 eV too high on average, and Al₂O₃'s and HfO₂'s on silicon 0.9 to 2.3 eV too high. Nine of the alloy channels weren't compared, SiGe among them. The channel's gap, which the barrier for electrons subtracts, is unchecked, as are the density, the permittivity and the bonds.", "properties": {}}, "caveats": ["The potential feels no long-range field, and it sets where the ions near the interface end up, and so the interface's dipole. Melting eight pairs again in r²SCAN moved their mean barriers by up to 0.7 eV, and the standard errors leave that out.", "A stack has a gap if r²SCAN gives it over 0.3 eV at its one k-point. The others are averaged in, and the mean is unsound if they are the majority.", "By our own rule, a cell is partly crystallised if its cations' strongest Bragg peak is over half a perfect crystal's. Glassy ones have 0.15 to 0.4 of it, and some lie between.", "The hybrid's gaps of these glasses can miss those of real films by about 2 eV either way. Silica's is 9.9 eV against a measured 8.9 (Afanas'ev and Stesmans, 2000)."], "this_stack": {"electron_barrier_ev": 1.989, "hole_barrier_ev": 1.212, "r2scan_gap_at_one_k_point_ev": 1.049}, "mean_of_all_stacks": {"electron_barrier_ev": 1.475, "hole_barrier_ev": 1.726, "percent_with_a_gap": 90.0}, "partly_crystallised": false, "strongest_bragg_peak_of_the_cations": 0.18, "mean_atom_of_the_channel_faces": {"bonds_to_insulator_anions": 1.75, "bonds_to_insulator_cations": 0.25, "bonds_along_the_face": 0.0, "share_with_under_four_bonds": 0.25}, "largest_force_left_ev_angstrom": 0.081, "quench_ps": 13.8, "structure_from_learned_potential": {"lattice_angstrom": [[11.771, 0.0, 0.0], [0.0, 11.771, 0.0], [0.0, 0.0, 33.942]], "sites_fractional": [["Al", 0.0211, 0.034, 0.4409], ["In", 0.2188, 0.2551, 0.4341], ["Al", 0.0365, 0.5074, 0.4395], ["In", 0.2259, 0.7331, 0.4217], ["Al", 0.5279, 0.048, 0.4392], ["In", 0.7335, 0.2428, 0.4179], ["Al", 0.5214, 0.5248, 0.4352], ["In", 0.7329, 0.757, 0.4332], ["As", 0.1181, 0.3908, 0.3853], ["As", 0.3816, 0.14, 0.3949], ["As", 0.1101, 0.8951, 0.3923], ["As", 0.3998, 0.6401, 0.389], ["As", 0.6132, 0.3981, 0.3863], ["As", 0.897, 0.127, 0.3891], ["As", 0.61, 0.8941, 0.3915], ["As", 0.8945, 0.6347, 0.398], ["Al", 0.0061, 0.2569, 0.3456], ["In", 0.2591, 0.0108, 0.3481], ["Al", 0.9978, 0.7544, 0.3488], ["In", 0.2618, 0.5084, 0.3454], ["Al", 0.4978, 0.2553, 0.3481], ["In", 0.7542, 0.002, 0.3465], ["Al", 0.5094, 0.7635, 0.3456], ["In", 0.764, 0.5148, 0.3476], ["As", 0.1142, 0.125, 0.3034], ["As", 0.3858, 0.375, 0.3034], ["As", 0.1142, 0.625, 0.3034], ["As", 0.3858, 0.875, 0.3034], ["As", 0.6142, 0.125, 0.3034], ["As", 0.8858, 0.375, 0.3034], ["As", 0.6142, 0.625, 0.3034], ["As", 0.8858, 0.875, 0.3034], ["Al", 0.0, 0.0, 0.2601], ["In", 0.25, 0.25, 0.2601], ["Al", 0.0, 0.5, 0.2601], ["In", 0.25, 0.75, 0.2601], ["Al", 0.5, 0.0, 0.2601], ["In", 0.75, 0.25, 0.2601], ["Al", 0.5, 0.5, 0.2601], ["In", 0.75, 0.75, 0.2601], ["As", 0.1142, 0.375, 0.2167], ["As", 0.3858, 0.125, 0.2167], ["As", 0.1142, 0.875, 0.2167], ["As", 0.3858, 0.625, 0.2167], ["As", 0.6142, 0.375, 0.2167], ["As", 0.8858, 0.125, 0.2167], ["As", 0.6142, 0.875, 0.2167], ["As", 0.8858, 0.625, 0.2167], ["Al", 0.0, 0.25, 0.1734], ["In", 0.25, 0.0, 0.1734], ["Al", 0.0, 0.75, 0.1734], ["In", 0.25, 0.5, 0.1734], ["Al", 0.5, 0.25, 0.1734], ["In", 0.75, 0.0, 0.1734], ["Al", 0.5, 0.75, 0.1734], ["In", 0.75, 0.5, 0.1734], ["As", 0.1142, 0.125, 0.13], ["As", 0.3858, 0.375, 0.13], ["As", 0.1142, 0.625, 0.13], ["As", 0.3858, 0.875, 0.13], ["As", 0.6142, 0.125, 0.13], ["As", 0.8858, 0.375, 0.13], ["As", 0.6142, 0.625, 0.13], ["As", 0.8858, 0.875, 0.13], ["Al", 0.9934, 0.0035, 0.0882], ["In", 0.2454, 0.2571, 0.0862], ["Al", 0.0061, 0.501, 0.0859], ["In", 0.2575, 0.7451, 0.0858], ["Al", 0.5, 0.995, 0.0824], ["In", 0.757, 0.2422, 0.0892], ["Al", 0.5017, 0.501, 0.0897], ["In", 0.7395, 0.7631, 0.0814], ["As", 0.1149, 0.3801, 0.0397], ["As", 0.3894, 0.1368, 0.0402], ["As", 0.1183, 0.889, 0.0446], ["As", 0.3842, 0.607, 0.0452], ["As", 0.6309, 0.3853, 0.0533], ["As", 0.8789, 0.1159, 0.0431], ["As", 0.6, 0.8745, 0.0302], ["As", 0.898, 0.6377, 0.0396], ["Al", 0.9841, 0.2515, 0.0012], ["In", 0.2076, 0.0593, 0.0048], ["Al", 0.0312, 0.7535, 0.0002], ["In", 0.2849, 0.4633, 0.9939], ["Al", 0.5193, 0.276, 0.0052], ["In", 0.725, 0.0343, 0.9908], ["Al", 0.4666, 0.705, 0.9887], ["In", 0.7899, 0.4712, 0.0071], ["N", 0.5097, 0.4548, 0.7643], ["N", 0.3768, 0.9923, 0.5576], ["Al", 0.1177, 0.2214, 0.9252], ["Al", 0.3268, 0.256, 0.7905], ["Al", 0.2459, 0.5786, 0.5848], ["O", 0.927, 0.5185, 0.9075], ["N", 0.9435, 0.3869, 0.6461], ["N", 0.222, 0.3789, 0.4892], ["O", 0.0957, 0.0297, 0.7534], ["Al", 0.4717, 0.5878, 0.7917], ["N", 0.0201, 0.0713, 0.643], ["Al", 0.1763, 0.1375, 0.66], ["N", 0.873, 0.0853, 0.7831], ["N", 0.9341, 0.3281, 0.7998], ["Si", 0.5581, 0.2991, 0.6536], ["Al", 0.0261, 0.9209, 0.6615], ["Al", 0.7142, 0.1425, 0.6158], ["N", 0.7957, 0.7058, 0.5906], ["Al", 0.721, 0.2976, 0.9537], ["Al", 0.1687, 0.0357, 0.7991], ["N", 0.0882, 0.1575, 0.4632], ["Al", 0.0046, 0.3224, 0.69], ["Al", 0.8526, 0.037, 0.5113], ["N", 0.2893, 0.5996, 0.5292], ["Al", 0.0671, 0.4019, 0.779], ["Si", 0.4217, 0.0664, 0.5183], ["Al", 0.3544, 0.3979, 0.5965], ["Si", 0.4448, 0.4034, 0.7234], ["Al", 0.0599, 0.5822, 0.7282], ["O", 0.6004, 0.9056, 0.6898], ["Si", 0.7029, 0.6083, 0.8238], ["Al", 0.7629, 0.0182, 0.8185], ["N", 0.1905, 0.7167, 0.8076], ["N", 0.0443, 0.7186, 0.8697], ["Al", 0.6159, 0.8457, 0.7982], ["N", 0.6146, 0.8747, 0.5588], ["O", 0.1556, 0.2721, 0.6811], ["N", 0.6861, 0.242, 0.7601], ["N", 0.6086, 0.581, 0.5514], ["N", 0.8127, 0.7714, 0.9081], ["N", 0.5412, 0.411, 0.6838], ["Si", 0.1029, 0.807, 0.9055], ["O", 0.6427, 0.6273, 0.8679], ["Si", 0.4097, 0.1441, 0.7141], ["Al", 0.2815, 0.52, 0.4805], ["O", 0.6858, 0.9604, 0.7745], ["O", 0.6623, 0.4349, 0.9616], ["O", 0.1735, 0.9403, 0.8415], ["Al", 0.6128, 0.1071, 0.7708], ["Al", 0.6367, 0.3758, 0.7806], ["N", 0.8429, 0.6258, 0.8351], ["Al", 0.8256, 0.2698, 0.55], ["Si", 0.2456, 0.7195, 0.9465], ["N", 0.2916, 0.068, 0.6951], ["Al", 0.842, 0.1521, 0.9072], ["Al", 0.5549, 0.7737, 0.6768], ["Al", 0.6976, 0.6295, 0.7483], ["N", 0.2518, 0.8035, 0.9041], ["Al", 0.3358, 0.1399, 0.8613], ["Al", 0.1416, 0.6542, 0.5146], ["N", 0.3691, 0.2734, 0.7347], ["N", 0.0705, 0.4265, 0.7247], ["Al", 0.1177, 0.6096, 0.8348], ["Al", 0.2962, 0.9379, 0.65], ["Al", 0.0447, 0.4484, 0.6145], ["Al", 0.3949, 0.6946, 0.6299], ["Al", 0.6591, 0.1789, 0.5019], ["Si", 0.1256, 0.7888, 0.5938], ["Al", 0.9002, 0.6541, 0.8866], ["Si", 0.5491, 0.9923, 0.8488], ["Si", 0.113, 0.0317, 0.8741], ["O", 0.6206, 0.6072, 0.4604], ["Al", 0.979, 0.2635, 0.4835], ["Al", 0.4335, 0.1394, 0.6249], ["O", 0.966, 0.3973, 0.4629], ["N", 0.5118, 0.6135, 0.9486], ["O", 0.9654, 0.9623, 0.4835], ["Al", 0.9139, 0.5525, 0.5526], ["N", 0.1211, 0.3755, 0.9342], ["O", 0.3398, 0.7741, 0.9757], ["Al", 0.8372, 0.2179, 0.7543], ["N", 0.1186, 0.0445, 0.551], ["N", 0.5064, 0.1685, 0.6756], ["N", 0.5712, 0.0596, 0.6131], ["N", 0.3756, 0.2948, 0.845], ["Al", 0.6776, 0.225, 0.8563], ["Al", 0.8, 0.3973, 0.6249], ["Si", 0.3399, 0.6149, 0.7155], ["O", 0.8297, 0.7077, 0.7524], ["O", 0.8322, 0.1234, 0.8546], ["N", 0.9166, 0.9261, 0.7039], ["O", 0.2107, 0.8994, 0.6004], ["Si", 0.6704, 0.6324, 0.5976], ["Al", 0.5003, 0.9301, 0.5911], ["N", 0.4956, 0.9726, 0.4865], ["N", 0.6848, 0.2891, 0.629], ["O", 0.0604, 0.272, 0.5307], ["N", 0.4397, 0.3812, 0.9767], ["O", 0.5203, 0.4468, 0.9033], ["N", 0.1847, 0.4278, 0.5873], ["N", 0.0078, 0.8188, 0.6208], ["N", 0.6706, 0.6679, 0.6974], ["N", 0.733, 0.5034, 0.7859], ["Al", 0.7168, 0.4576, 0.5403], ["Al", 0.9386, 0.1796, 0.8209], ["N", 0.2486, 0.5738, 0.9422], ["O", 0.7556, 0.0691, 0.659], ["Al", 0.8792, 0.4801, 0.8053], ["O", 0.6369, 0.2022, 0.9834], ["Al", 0.1324, 0.4041, 0.5338], ["Al", 0.8797, 0.9076, 0.916], ["N", 0.4217, 0.8545, 0.6321], ["Al", 0.9586, 0.386, 0.9273], ["N", 0.61, 0.1726, 0.4515], ["N", 0.3812, 0.67, 0.7602], ["Al", 0.536, 0.2877, 0.5626], ["Al", 0.9194, 0.705, 0.7944], ["N", 0.6165, 0.6896, 0.7925], ["N", 0.3249, 0.4743, 0.7088], ["O", 0.844, 0.1599, 0.5865], ["Al", 0.0304, 0.9148, 0.5314], ["Al", 0.1583, 0.1557, 0.5133], ["Al", 0.9247, 0.6898, 0.6279], ["N", 0.0131, 0.5641, 0.7873], ["N", 0.9797, 0.6753, 0.6845], ["O", 0.4841, 0.9128, 0.8115], ["Al", 0.6055, 0.0351, 0.6685], ["N", 0.1697, 0.8834, 0.6789], ["O", 0.6981, 0.5221, 0.6275], ["N", 0.099, 0.7541, 0.9535], ["Al", 0.8917, 0.0839, 0.682], ["N", 0.847, 0.4165, 0.5698], ["N", 0.3032, 0.1062, 0.806], ["N", 0.6149, 0.1074, 0.8281], ["Si", 0.2462, 0.017, 0.5775], ["N", 0.1761, 0.495, 0.8633], ["N", 0.1547, 0.6088, 0.46], ["N", 0.4261, 0.389, 0.5442], ["O", 0.5045, 0.7739, 0.891], ["N", 0.4806, 0.0672, 0.7477], ["Si", 0.2613, 0.7472, 0.767], ["Al", 0.2226, 0.3654, 0.7223], ["Al", 0.8666, 0.7715, 0.7073], ["Al", 0.9667, 0.0602, 0.591], ["O", 0.0926, 0.168, 0.9749], ["O", 0.8031, 0.5684, 0.5148], ["N", 0.9704, 0.8501, 0.7946], ["N", 0.2755, 0.8927, 0.7636], ["O", 0.7047, 0.0271, 0.507], ["Al", 0.1361, 0.7296, 0.6728], ["N", 0.6702, 0.8994, 0.8498], ["Al", 0.9527, 0.9683, 0.7588], ["N", 0.7252, 0.2521, 0.9046], ["Al", 0.6692, 0.7792, 0.8856], ["Al", 0.3884, 0.9887, 0.7803], ["N", 0.8512, 0.192, 0.5024], ["N", 0.4585, 0.2905, 0.6127], ["Al", 0.3869, 0.8694, 0.8915], ["Si", 0.5284, 0.47, 0.9514], ["N", 0.3176, 0.1635, 0.5032], ["N", 0.891, 0.9514, 0.5566], ["N", 0.6721, 0.3098, 0.535], ["N", 0.2038, 0.6876, 0.6205], ["Al", 0.4986, 0.6086, 0.8905], ["Si", 0.6162, 0.9127, 0.5104], ["Al", 0.3572, 0.3168, 0.5041], ["Si", 0.1772, 0.4872, 0.912], ["N", 0.1979, 0.6722, 0.72], ["Al", 0.6775, 0.6538, 0.5066], ["N", 0.0307, 0.9371, 0.9002], ["N", 0.4343, 0.0137, 0.8785], ["N", 0.2052, 0.1236, 0.8953], ["Al", 0.2059, 0.9636, 0.7234], ["N", 0.8744, 0.3366, 0.9726], ["Al", 0.7699, 0.8442, 0.5644], ["O", 0.0484, 0.5338, 0.5273], ["O", 0.9892, 0.582, 0.5985], ["O", 0.5737, 0.6918, 0.625], ["N", 0.0971, 0.778, 0.543], ["O", 0.6215, 0.3493, 0.8341], ["Al", 0.29, 0.4336, 0.8337], ["Al", 0.446, 0.5465, 0.5501], ["N", 0.4279, 0.5363, 0.8416], ["Al", 0.0904, 0.8202, 0.8264], ["N", 0.3927, 0.5537, 0.6012], ["N", 0.218, 0.3716, 0.7874], ["Al", 0.4929, 0.3944, 0.8559], ["O", 0.5248, 0.1586, 0.5324], ["O", 0.4155, 0.4673, 0.4646], ["N", 0.8203, 0.0294, 0.939], ["N", 0.9158, 0.2107, 0.7094], ["N", 0.7073, 0.803, 0.4947], ["Al", 0.5835, 0.5596, 0.6699], ["N", 0.4376, 0.6593, 0.6808], ["O", 0.9718, 0.2349, 0.9065], ["N", 0.2786, 0.095, 0.6193], ["O", 0.0631, 0.1065, 0.8345]]}, "structure_after_r2scan": {"lattice_angstrom": [[11.771, 0.0, 0.0], [0.0, 11.771, 0.0], [0.0, 0.0, 33.942]], "sites_fractional": [["Al", 0.0132, 0.0158, 0.4398], ["In", 0.2151, 0.2397, 0.4339], ["Al", 0.0314, 0.4888, 0.4383], ["In", 0.2147, 0.7156, 0.4225], ["Al", 0.5227, 0.0259, 0.4392], ["In", 0.7318, 0.2329, 0.4248], ["Al", 0.5195, 0.5307, 0.4378], ["In", 0.7405, 0.7474, 0.4354], ["As", 0.1184, 0.3789, 0.3846], ["As", 0.3804, 0.1296, 0.3954], ["As", 0.1076, 0.8823, 0.3917], ["As", 0.395, 0.635, 0.3899], ["As", 0.6095, 0.3886, 0.3912], ["As", 0.8916, 0.1216, 0.3899], ["As", 0.6126, 0.8806, 0.3924], ["As", 0.8955, 0.6256, 0.3976], ["Al", 0.0008, 0.2511, 0.3457], ["In", 0.2551, 0.0052, 0.3483], ["Al", 0.9951, 0.7489, 0.3483], ["In", 0.2588, 0.5043, 0.3456], ["Al", 0.4966, 0.2517, 0.3493], ["In", 0.7499, 0.9985, 0.347], ["Al", 0.5053, 0.7578, 0.346], ["In", 0.7563, 0.5064, 0.3494], ["As", 0.1142, 0.125, 0.3034], ["As", 0.3858, 0.375, 0.3034], ["As", 0.1142, 0.625, 0.3034], ["As", 0.3858, 0.875, 0.3034], ["As", 0.6142, 0.125, 0.3034], ["As", 0.8858, 0.375, 0.3034], ["As", 0.6142, 0.625, 0.3034], ["As", 0.8858, 0.875, 0.3034], ["Al", 0.0, 0.0, 0.2601], ["In", 0.25, 0.25, 0.2601], ["Al", 0.0, 0.5, 0.2601], ["In", 0.25, 0.75, 0.2601], ["Al", 0.5, 0.0, 0.2601], ["In", 0.75, 0.25, 0.2601], ["Al", 0.5, 0.5, 0.2601], ["In", 0.75, 0.75, 0.2601], ["As", 0.1142, 0.375, 0.2167], ["As", 0.3858, 0.125, 0.2167], ["As", 0.1142, 0.875, 0.2167], ["As", 0.3858, 0.625, 0.2167], ["As", 0.6142, 0.375, 0.2167], ["As", 0.8858, 0.125, 0.2167], ["As", 0.6142, 0.875, 0.2167], ["As", 0.8858, 0.625, 0.2167], ["Al", 0.0, 0.25, 0.1734], ["In", 0.25, 0.0, 0.1734], ["Al", 0.0, 0.75, 0.1734], ["In", 0.25, 0.5, 0.1734], ["Al", 0.5, 0.25, 0.1734], ["In", 0.75, 0.0, 0.1734], ["Al", 0.5, 0.75, 0.1734], ["In", 0.75, 0.5, 0.1734], ["As", 0.1142, 0.125, 0.13], ["As", 0.3858, 0.375, 0.13], ["As", 0.1142, 0.625, 0.13], ["As", 0.3858, 0.875, 0.13], ["As", 0.6142, 0.125, 0.13], ["As", 0.8858, 0.375, 0.13], ["As", 0.6142, 0.625, 0.13], ["As", 0.8858, 0.875, 0.13], ["Al", 0.9959, 0.9996, 0.0874], ["In", 0.2462, 0.2544, 0.0863], ["Al", 0.0061, 0.4983, 0.0854], ["In", 0.2586, 0.7429, 0.0853], ["Al", 0.5017, 0.991, 0.0828], ["In", 0.7599, 0.2387, 0.089], ["Al", 0.5041, 0.4979, 0.0892], ["In", 0.74, 0.7601, 0.0816], ["As", 0.1097, 0.37, 0.0394], ["As", 0.3854, 0.1274, 0.0417], ["As", 0.115, 0.8777, 0.0433], ["As", 0.3782, 0.5957, 0.0452], ["As", 0.6295, 0.3777, 0.0528], ["As", 0.8755, 0.1061, 0.043], ["As", 0.5951, 0.8643, 0.0314], ["As", 0.8919, 0.6276, 0.0392], ["Al", 0.9804, 0.238, 0.0007], ["In", 0.2077, 0.0451, 0.004], ["Al", 0.0251, 0.7403, 0.9997], ["In", 0.2794, 0.4465, 0.9937], ["Al", 0.5162, 0.2613, 0.0065], ["In", 0.7199, 0.0185, 0.9916], ["Al", 0.4543, 0.6806, 0.9858], ["In", 0.7854, 0.4594, 0.0045], ["N", 0.4962, 0.4188, 0.7644], ["N", 0.3649, 0.952, 0.5569], ["Al", 0.1068, 0.1948, 0.9245], ["Al", 0.3152, 0.2244, 0.7896], ["Al", 0.2372, 0.5502, 0.5859], ["O", 0.9187, 0.4931, 0.9065], ["N", 0.9317, 0.351, 0.6442], ["N", 0.2367, 0.3557, 0.4866], ["O", 0.0845, 0.9983, 0.7531], ["Al", 0.4599, 0.5537, 0.7903], ["N", 0.0083, 0.0392, 0.6425], ["Al", 0.165, 0.104, 0.6594], ["N", 0.8609, 0.0526, 0.7833], ["N", 0.9217, 0.2977, 0.7995], ["Si", 0.5434, 0.2646, 0.6532], ["Al", 0.0135, 0.8881, 0.6607], ["Al", 0.7004, 0.1088, 0.6138], ["N", 0.7851, 0.6747, 0.5895], ["Al", 0.7137, 0.2781, 0.9533], ["Al", 0.1525, 0.0122, 0.7992], ["N", 0.0864, 0.1354, 0.4619], ["Al", 0.9922, 0.2884, 0.689], ["Al", 0.8458, 0.0153, 0.5107], ["N", 0.2674, 0.5664, 0.5316], ["Al", 0.055, 0.3694, 0.7781], ["Si", 0.4113, 0.0327, 0.5197], ["Al", 0.3473, 0.3711, 0.5961], ["Si", 0.4334, 0.3682, 0.723], ["Al", 0.0489, 0.5488, 0.727], ["O", 0.5957, 0.8704, 0.6883], ["Si", 0.6912, 0.5774, 0.8227], ["Al", 0.7485, 0.9888, 0.8179], ["N", 0.1836, 0.6828, 0.8069], ["N", 0.0332, 0.6903, 0.8678], ["Al", 0.6029, 0.8148, 0.7977], ["N", 0.6058, 0.8466, 0.5591], ["O", 0.1434, 0.2387, 0.6802], ["N", 0.6733, 0.2094, 0.76], ["N", 0.6006, 0.5532, 0.5491], ["N", 0.7995, 0.7428, 0.9077], ["N", 0.5339, 0.3746, 0.6844], ["Si", 0.0896, 0.7788, 0.9037], ["O", 0.6314, 0.5972, 0.8669], ["Si", 0.3971, 0.109, 0.7137], ["Al", 0.2802, 0.5044, 0.4814], ["O", 0.6722, 0.9299, 0.7742], ["O", 0.6548, 0.4158, 0.9605], ["O", 0.1597, 0.9123, 0.8405], ["Al", 0.5984, 0.0759, 0.7704], ["Al", 0.6251, 0.3433, 0.7804], ["N", 0.8311, 0.5957, 0.8339], ["Al", 0.8141, 0.2398, 0.5481], ["Si", 0.2339, 0.6953, 0.9448], ["N", 0.279, 0.0344, 0.6946], ["Al", 0.83, 0.1261, 0.9072], ["Al", 0.5509, 0.7375, 0.6766], ["Al", 0.6879, 0.5977, 0.7475], ["N", 0.2386, 0.7765, 0.9023], ["Al", 0.3237, 0.1099, 0.8609], ["Al", 0.1281, 0.6255, 0.5147], ["N", 0.3562, 0.2393, 0.7339], ["N", 0.0584, 0.3934, 0.7238], ["Al", 0.1057, 0.5783, 0.8334], ["Al", 0.2825, 0.9017, 0.6488], ["Al", 0.0375, 0.4151, 0.6143], ["Al", 0.399, 0.6615, 0.6281], ["Al", 0.6341, 0.1517, 0.503], ["Si", 0.1094, 0.7572, 0.5933], ["Al", 0.8883, 0.6274, 0.8849], ["Si", 0.5363, 0.9626, 0.8482], ["Si", 0.1001, 0.002, 0.8739], ["O", 0.6342, 0.6029, 0.4575], ["Al", 0.9805, 0.2432, 0.483], ["Al", 0.4201, 0.1057, 0.6252], ["O", 0.9656, 0.3746, 0.4609], ["N", 0.501, 0.5898, 0.9466], ["O", 0.9574, 0.9401, 0.4817], ["Al", 0.9063, 0.517, 0.5516], ["N", 0.1105, 0.3494, 0.9336], ["O", 0.3276, 0.7499, 0.9743], ["Al", 0.8236, 0.1844, 0.7536], ["N", 0.1074, 0.0133, 0.5505], ["N", 0.4959, 0.1327, 0.6757], ["N", 0.5578, 0.027, 0.6125], ["N", 0.3631, 0.2643, 0.8445], ["Al", 0.6685, 0.1945, 0.8563], ["Al", 0.7877, 0.3645, 0.6223], ["Si", 0.3315, 0.5807, 0.7135], ["O", 0.8192, 0.6758, 0.7516], ["O", 0.8164, 0.0978, 0.8545], ["N", 0.9041, 0.8941, 0.7031], ["O", 0.1969, 0.8659, 0.5998], ["Si", 0.6598, 0.6019, 0.596], ["Al", 0.4887, 0.8957, 0.5911], ["N", 0.4927, 0.9493, 0.4869], ["N", 0.664, 0.258, 0.6234], ["O", 0.0692, 0.2509, 0.5282], ["N", 0.4338, 0.3635, 0.9784], ["O", 0.5059, 0.4189, 0.9029], ["N", 0.1794, 0.3976, 0.5883], ["N", 0.991, 0.7894, 0.6195], ["N", 0.6637, 0.6316, 0.6964], ["N", 0.7208, 0.4719, 0.7854], ["Al", 0.7064, 0.429, 0.538], ["Al", 0.9242, 0.15, 0.8204], ["N", 0.237, 0.5491, 0.9414], ["O", 0.7432, 0.0408, 0.6578], ["Al", 0.8674, 0.4494, 0.8047], ["O", 0.6332, 0.1863, 0.9856], ["Al", 0.14, 0.3833, 0.533], ["Al", 0.865, 0.8797, 0.9154], ["N", 0.4095, 0.8211, 0.6318], ["Al", 0.9493, 0.3609, 0.9259], ["N", 0.5991, 0.1532, 0.4518], ["N", 0.3723, 0.6361, 0.7582], ["Al", 0.534, 0.2596, 0.5673], ["Al", 0.9092, 0.6734, 0.7931], ["N", 0.605, 0.6586, 0.7915], ["N", 0.3148, 0.4399, 0.7075], ["O", 0.8308, 0.1285, 0.5849], ["Al", 0.0188, 0.886, 0.5299], ["Al", 0.1489, 0.123, 0.5129], ["Al", 0.9125, 0.6573, 0.6265], ["N", 0.0022, 0.5321, 0.7867], ["N", 0.9696, 0.6426, 0.6838], ["O", 0.4705, 0.8813, 0.8117], ["Al", 0.5944, 0.0003, 0.6671], ["N", 0.1564, 0.8497, 0.6784], ["O", 0.684, 0.4898, 0.6262], ["N", 0.0884, 0.7295, 0.9527], ["Al", 0.8798, 0.0517, 0.6809], ["N", 0.8335, 0.3851, 0.5682], ["N", 0.2903, 0.0753, 0.8057], ["N", 0.6025, 0.0777, 0.8281], ["Si", 0.235, 0.9825, 0.5766], ["N", 0.1665, 0.4657, 0.8626], ["N", 0.1491, 0.5866, 0.46], ["N", 0.4221, 0.3561, 0.5453], ["O", 0.4905, 0.7435, 0.8888], ["N", 0.4667, 0.0332, 0.7478], ["Si", 0.2519, 0.712, 0.7654], ["Al", 0.2106, 0.332, 0.7212], ["Al", 0.8565, 0.7383, 0.7063], ["Al", 0.9552, 0.0281, 0.5904], ["O", 0.0869, 0.1503, 0.9757], ["O", 0.7977, 0.5394, 0.5139], ["N", 0.9627, 0.8174, 0.7926], ["N", 0.2655, 0.8571, 0.7622], ["O", 0.6966, 0.0088, 0.5089], ["Al", 0.1258, 0.6955, 0.672], ["N", 0.6578, 0.8699, 0.8493], ["Al", 0.9408, 0.9367, 0.7577], ["N", 0.7127, 0.2251, 0.9052], ["Al", 0.6563, 0.7487, 0.8847], ["Al", 0.3735, 0.9555, 0.7801], ["N", 0.8552, 0.1692, 0.5015], ["N", 0.4405, 0.2584, 0.6145], ["Al", 0.3734, 0.8393, 0.8884], ["Si", 0.52, 0.4478, 0.9503], ["N", 0.3059, 0.1261, 0.5053], ["N", 0.8818, 0.9234, 0.5551], ["N", 0.6615, 0.28, 0.5335], ["N", 0.1852, 0.6559, 0.6203], ["Al", 0.4854, 0.5793, 0.888], ["Si", 0.6121, 0.8906, 0.5117], ["Al", 0.3504, 0.2731, 0.5092], ["Si", 0.1665, 0.4608, 0.9111], ["N", 0.1885, 0.6377, 0.7191], ["Al", 0.678, 0.6324, 0.5067], ["N", 0.0164, 0.9084, 0.8994], ["N", 0.4223, 0.9847, 0.8783], ["N", 0.1926, 0.0934, 0.8955], ["Al", 0.1938, 0.9298, 0.7229], ["N", 0.8671, 0.3193, 0.9726], ["Al", 0.7631, 0.8128, 0.5617], ["O", 0.0401, 0.5015, 0.5263], ["O", 0.9766, 0.5469, 0.598], ["O", 0.5661, 0.6658, 0.6234], ["N", 0.0823, 0.749, 0.5423], ["O", 0.6107, 0.3186, 0.8343], ["Al", 0.2783, 0.4023, 0.8325], ["Al", 0.435, 0.5156, 0.5442], ["N", 0.4161, 0.5052, 0.8407], ["Al", 0.0842, 0.7893, 0.8235], ["N", 0.3876, 0.5263, 0.5984], ["N", 0.2059, 0.3392, 0.7865], ["Al", 0.4809, 0.3637, 0.8555], ["O", 0.5089, 0.1304, 0.5352], ["O", 0.4293, 0.5111, 0.4777], ["N", 0.8111, 0.003, 0.9393], ["N", 0.9039, 0.1771, 0.7093], ["N", 0.7128, 0.785, 0.498], ["Al", 0.5769, 0.522, 0.67], ["N", 0.4337, 0.6218, 0.6795], ["O", 0.9598, 0.208, 0.9074], ["N", 0.267, 0.0593, 0.6187], ["O", 0.0493, 0.0793, 0.835]]}, "definitions": "The barrier for holes is the channel's valence edge less the insulator's, and that for electrons is the insulator's conduction edge less the channel's. By our own rule, the glass's valence edge passes over one filled level for every 20 anions, which in oxides usually puts it 0.2 to 0.7 eV under the highest, and with nitrogen can put it further. Its conduction edge passes over up to as many empty levels that are spread over fewer than ten atoms.", "run_times": ["r²SCAN and HSE06 on the channel's crystal in our DFT code (8 atoms): 322 s on 16 vCPUs (Intel Xeon).", "melt, quench and vibrations of the glass with PET-MAD, 6 runs (131 atoms): 1,709 to 1,812 s each on 4 vCPUs (Intel Xeon).", "r²SCAN relaxation of the glass in our DFT code, 6 runs (131 atoms): 104 to 210 s each on 16 vCPUs (AMD EPYC, Intel Xeon).", "levels of the glass in our DFT code, once with HSE06 and twice with dielectric-dependent PBE0, 6 runs (131 atoms): 132 to 283 s each on 16 vCPUs (AMD EPYC).", "melt and quench of the insulator on the channel with PET-MAD, 10 runs (285 atoms): 717 to 1,866 s each on 16 vCPUs (AMD EPYC, Intel Xeon).", "r²SCAN relaxation of the stack in our DFT code, 10 runs (285 atoms): 189 to 485 s each on 16 vCPUs (AMD EPYC, Intel Xeon)."]}